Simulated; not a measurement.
{"formula": "BaSc2Si3O10", "space_group": "P2_1/m", "property": "point defect", "of": {"defect": "O vacancy", "site": ["O", "4f", 0.4587, 0.1424, 0.1686]}, "method": {"name": "r²SCAN supercell at one k-point, searched from several starting structures in PBEsol, corrected for its size, and set against HSE06's band edges", "program": "VASP 6.6.1, with our DFT code for the band edges and the permittivity, and pydefect 0.10.1 for the correction", "known_error": "Seven anion vacancies' levels were 0.6 eV from measured ones on average; formation energies were 0.5 eV off for Schottky and Frenkel pairs, nearly all in halides, and a like calculation of neutral oxygen vacancies was 0.8 eV off."}, "notes": ["Charges from +2 to 0 were calculated, in a supercell of 96 atoms whose images lie 9.6 Å apart. There, at one mean-value k-point, away from Γ, VASP relaxed ten defect structures with PBEsol, and then, with r²SCAN, the best at each charge that the defect held. A relaxation stops, often at its first step in the second functional, once it is predicted to gain under 4 meV more in the first or 8 meV in the second, and that gain is counted. One that runs out of steps may have up to 50 meV left. The size correction (after Kumagai and Oba) uses a static permittivity of 9.6 to 10.5 by axis. Of three sites it is on the one that is lowest at a charge of +2, by 0.92 and 1.18 eV in PBEsol. Its other charges were started only there, and on another site its levels may differ. Of the six sites that O has, only three were calculated.", "The remaining notes are on the crystal's structure and ground state.", "The gap in r²SCAN is typically 20 to 30% too narrow, by our tests."], "caution": "Some of these results are doubtful; see the notes after them.", "structure": {"cell": {"a": 5.281, "b": 11.948, "c": 6.602, "beta": 107.19}, "sites": [["Ba", "2e", 0.2396, 0.25, 0.4758], ["Sc", "4f", 0.1518, 0.6018, 0.1777], ["Si", "2e", 0.427, 0.25, 0.0121], ["Si", "4f", 0.3028, 0.5537, 0.7104], ["O", "2e", 0.1238, 0.25, 0.8614], ["O", "2e", 0.6539, 0.25, 0.8928], ["O", "4f", 0.102, 0.5424, 0.8577], ["O", "4f", 0.1482, 0.6116, 0.4865], ["O", "4f", 0.4566, 0.0608, 0.6989], ["O", "4f", 0.4587, 0.1424, 0.1686]], "relaxed_in": "r²SCAN", "starting_structure": "a measured one from the Crystallography Open Database"}, "values": {"host_band_gap_eV": 6.84, "stable_charges": [2, 0], "further_charges_may_be_stable": true, "transition_levels": [{"charges": "+2/0", "above_valence_band_eV": 3.71, "below_conduction_band_eV": 3.13}], "formation_energy_with_fermi_level_at_valence_band_top_eV": {"+2": -6.56, "0": 0.85}, "formation_energy_with_fermi_level_in_mid_gap_eV": 0.28, "growth_for_these_energies": {"favours_the_defect": "most", "chemical_potentials_from_elements_at_0_K_eV": {"O": -4.7}, "in_equilibrium_with": ["elemental Si", "solid BaSiO₃ from the Materials Project", "solid Sc₂O₃ from the Materials Project"]}, "opposite_growth": {"chemical_potentials_from_elements_at_0_K_eV": {"O": -1.1}, "in_equilibrium_with": ["O₂ gas at 1000 K and 1 bar"], "adds_to_formation_energy_eV": 3.6}}, "ground_state": {"method": "r²SCAN", "program": "our DFT code", "energy_above_hull_meV_per_atom": 0, "magnetic_order": "none"}, "notes_on_the_results": {"notes": ["Aligned by the mean electrostatic potential, HSE06's valence-band top lies 0.78 eV below r²SCAN's, and its conduction-band bottom 0.59 eV above r²SCAN's, whose gap is 5.46 eV with the supercell's settings. Unless it is said below, a deep level stays put while those edges move, so its depth changes by that edge's shift.", "The level (+2/0) takes more than one electron at once (negative U), and there the charge +1 lies 1.80 eV higher.", "At a charge of +2, its 2 nearest Si (at first 1.63 to 1.66 Å away) move about 0.85 Å outwards. At a charge of 0, its 2 nearest Si (at first 1.63 to 1.66 Å away) move about 0.25 Å inwards.", "No run was made at a negative charge, since the search stops where PBEsol shows no level of the defect's own for more electrons, so such a state isn't ruled out.", "With the Fermi level at the valence-band top, the formation energy is −1.06 eV at a charge of +1. By these runs that charge is never stable.", "O₂ is taken as no richer than at 1000 K and 1 bar, and all else is at 0 K. With the Fermi level less than 3.28 eV above the valence-band top its energy is below zero, so it would form until it had pushed the Fermi level back.", "HSE06 often makes so wide a gap too narrow, by a few tenths of an eV or, in the widest, by over 2 eV, so levels may lie further from one edge or both than is given, and one just inside the true gap may be missed. The edges' error also passes into the formation energies of charged states, and of those with a shallow or localised carrier."]}, "run_times": {"this_property": ["Our DFT code, r²SCAN single point (32 atoms, 24 k-points): 22 s on 4 vCPUs (AMD EPYC).", "Our DFT code, HSE06 single point with band energies (32 atoms, 12 k-points, bands at 3 k-points): 1.8 min on 16 vCPUs (AMD EPYC).", "Our DFT code, r²SCAN single point with band energies (32 atoms, 48 k-points, bands at 4 k-points): 25 s on 16 vCPUs (AMD EPYC).", "Our DFT code, r²SCAN DFPT Γ-point phonons, permittivity and Born charges with their ground state (32 atoms, 24 k-points, further k-points of its own for the field's response): 81 s on 16 vCPUs (AMD EPYC).", "pydefect, finite-size charge corrections, 8 runs: 2 to 3 s each on 4 vCPUs (AMD EPYC), summing to 19 s.", "Its runs, timed or not, include those on the perfect crystal, and any on an element, but not those behind its hull of competing phases."]}}